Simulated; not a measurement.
{"material": "amorphous Ba₃₄Ti₇Te₅₉ oxide", "nominal_atomic_percent": {"Ba": 12.78, "O": 62.41, "Te": 22.18, "Ti": 2.63}, "how_its_cells_were_made": "The learned potential PET-MAD-S 1.6 cooled 6 melts of about 100 atoms (starting temperature 3100 to 4200 K) at 69 to 93 K/ps, with its pressure corrected to DFT's, to 45% of their starting temperature, and then to 300 K in a few ps. VASP, in r²SCAN+rVV10 without spin, then relaxed each glass's atoms and volume at 0 K. Springs kept the hot anions from pairing. So fast a quench leaves more disorder than a real glass has, and the composition may really crystallise or unmix.", "cells": 6, "density": {"method": "The volume that VASP's r²SCAN+rVV10 gave after the learned potential's quench.", "known_error": "It was 4% from the measured density (root mean square) in 45 oxide glasses and dense films.", "g_per_cm3": 5.19}, "thermal_conductivity": {"method": "Calculated by the harmonic theory of Allen and Feldman, in r²SCAN+rVV10 without spin, by our plane-wave PAW DFT code. That relaxed each cell's atoms again at its volume, to 0.003 eV/Å, and found its force constants by perturbation theory, at 500 eV and Γ. They were interpolated to 4×4×4 wavevectors, with the long-ranged forces of the Born charges. A mode's diffusivity sums its couplings to the others by the heat flux, and we gave that sum's delta function a Gaussian's standard deviation of 0.76 to 0.8 meV, which is four spacings of the lower half of the modes. The modes have Bose–Einstein statistics, and the structure is frozen at every temperature. Anharmonicity, the long free paths of sound waves, any electrons' heat and a film's interfaces are left out.", "known_error": "It usually reads low, and it failed its check on films. For about 55 bulk oxide glasses at room temperature, it gave a median 0.8 of the measured value, and 0.65 to 1.1 for eight in ten. About a quarter of those were measured as diffusivities, which we multiplied by our own heat capacities. For 19 oxide and nitride films the median was 0.8 too, but that range was 0.5 to 1.6, and it predicted the changes between one laboratory's films no better than assuming none. In–Zn and In–Ga–Zn oxides read 0.45 to 0.75, and no oxide of Hf or Zr could be checked. Other temperatures are nearly unchecked, and the cold values can be much lower still, as Si₃N₄'s was at 100 K.", "numerical_tests": "In tests on three to fourteen oxide cells each, other k-points, a higher cutoff or HSE06 moved the value at 300 K by under 2%. Twice the atoms moved Al₂O₃'s by 2%, and SiO₂'s by −1 ± 8%. VASP's force constants, with our own sum, agreed within 3% in two cells.", "cautions": ["Some of these results are doubtful; see the notes after them."], "at_300_k_w_per_m_k": 0.398, "its_standard_error_over_the_cells": 0.008, "by_cell_at_300_k_w_per_m_k": {"1": 0.433, "2": 0.381, "3": 0.387, "4": 0.393, "5": 0.38, "6": 0.411}, "thermal_diffusivity_at_300_k_mm2_per_s": 0.218, "by_temperature_w_per_m_k": {"100 K": 0.27, "150 K": 0.322, "200 K": 0.356, "250 K": 0.38, "300 K": 0.398, "400 K": 0.42, "500 K": 0.432, "600 K": 0.439}, "notes_on_the_results": {"cautions": ["In cells 1, 3, 4, 5 and 6, some interpolated modes away from Γ are imaginary, and are left out."]}}, "minimum_thermal_conductivity": {"method": "Cahill and Pohl's formula, for comparison, with the speeds of sound from Voigt's averages of VASP's r²SCAN+rVV10 elastic constants. For those a learned potential proposed how the ions follow a strain.", "known_error": "For about 75 oxides and nitrides, the value at 300 K was a median 1.0 times the measured one, and 0.7 to 1.6 for eight in ten. Such cells' Young's moduli average about a fifth under the measured ones, so the speeds are probably a tenth low.", "longitudinal_and_transverse_speeds_km_per_s": [2.99, 1.57], "at_300_k_w_per_m_k": 0.48, "at_high_temperature_w_per_m_k": 0.49}, "thermodynamics": {"method": "Our harmonic sums over the same r²SCAN+rVV10 modes of our DFT code, at constant volume.", "known_error": "They weren't checked against measurements. They leave out anharmonicity, expansion, the glass transition and the configurational entropy.", "heat_capacity_j_per_g_k": {"100 K": 0.195, "150 K": 0.255, "200 K": 0.297, "250 K": 0.328, "300 K": 0.351, "400 K": 0.381, "500 K": 0.398, "600 K": 0.409}, "vibrational_entropy_at_300_k_j_per_k_and_mole_of_atoms": 27.2, "zero_point_energy_mev_per_atom": 56.7}, "vibrations": {"method": "Our sums over the same harmonic r²SCAN+rVV10 modes and Allen–Feldman diffusivities of our DFT code, with the cells pooled. A participation ratio is 1 where all atoms share a mode's energy equally.", "known_error": "They weren't checked against measurements. In four cells of various glasses, VASP's wavenumbers agreed within about 5 cm⁻¹ (root mean square). So small a cell describes the lowest band poorly, and overstates a localised mode's participation ratio.", "columns": ["per cent of the modes", "their mean diffusivity in mm²/s", "per cent of the conductivity at 300 K", "their mean participation ratio at Γ", "per cent of the infrared intensity at Γ, by the Born charges of every cell"], "by_wavenumber_per_cm": {"0 to 50": [6.8, 0.476, 18.5, 0.27, 0.8], "50 to 100": [14.8, 0.308, 25.6, 0.3, 2.7], "100 to 150": [13.4, 0.225, 16.7, 0.35, 5.0], "150 to 200": [9.6, 0.169, 8.8, 0.35, 4.9], "200 to 250": [7.3, 0.142, 5.3, 0.26, 6.0], "250 to 300": [6.8, 0.156, 5.3, 0.24, 8.3], "300 to 350": [7.5, 0.161, 5.7, 0.24, 8.4], "350 to 400": [6.2, 0.172, 4.7, 0.23, 6.9], "400 to 450": [3.5, 0.12, 1.7, 0.13, 3.4], "450 to 500": [2.0, 0.063, 0.5, 0.07, 2.6], "500 to 550": [2.0, 0.1, 0.7, 0.08, 5.8], "550 to 600": [1.9, 0.118, 0.7, 0.06, 7.4], "600 to 650": [3.1, 0.144, 1.3, 0.1, 10.6], "650 to 700": [4.2, 0.161, 1.7, 0.14, 12.2], "700 to 750": [5.0, 0.17, 1.9, 0.15, 8.9], "750 to 800": [4.6, 0.099, 0.9, 0.1, 4.1], "800 to 850": [0.9, 0.039, 0.1, 0.03, 1.3], "850 to 900": [0.3, 0.039, 0.0, 0.02, 0.7], "900 to 950": [0.1, 0.015, 0.0, 0.02, 0.1]}}, "dielectric_response": {"method": "Perturbation theory in r²SCAN+rVV10 by our DFT code, on a shifted 2×2×2 mesh, with the ions' part from the harmonic modes at Γ. One soft mode can dominate that part in a cell, so these are medians over every cell.", "known_error": "These weren't themselves checked against measurements. In 356 oxide cells both constants were a median 2% above those of a method in VASP, whose static constant erred by about 25% against measured oxides. That one was 1.6 to 1.8 times too high for five of nine films with much La or Zr, and only 0.4 to 0.6 of the four highest measured constants, those of Nb₂O₅, SrTa₂O₆, LaLuO₃ and a bismuth borate.", "electronic_dielectric_constant": 3.71, "static_dielectric_constant": 19.3, "mean_born_charges_e": {"Ba": 2.82, "O": -1.99, "Te": 3.48, "Ti": 4.23}}, "run_times": ["r²SCAN+rVV10 relaxation, perturbation theory with a field and Allen–Feldman sums in our DFT code, 6 runs (98 to 101 atoms): 815 to 1,037 s each on 16 vCPUs (AMD EPYC, Intel Xeon)."]}